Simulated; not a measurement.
{"formula": "BaTm2Se4", "space_group": "Pnma", "property": "effective masses", "method": {"name": "r²SCAN+rVV10 without spin–orbit coupling or phonons, as the bare bands' conductivity masses, averaged over each edge's carriers at 300 K", "program": "Our DFT code and BoltzTraP2 26.3.1", "known_error": "We have no test with 4f electrons in the core, and in our tests against HSE06 with spin–orbit coupling, r²SCAN's mean masses were 8% off for the electrons of 12 semiconductors and 13% off for the holes of nine, which were mostly too light."}, "notes": ["A carrier's mass is the harmonic mean over directions.", "The distance to the next band is the least at one k-point, among the states within 0.1 eV of the edge.", "Real 4f levels, which are left out, can lie within the gap, and then take the place of a band edge.", "The remaining notes are on the crystal's structure and ground state.", "Tm is calculated as trivalent, with its 4f electrons held in the core, so their moment and levels are left out. Its PAW file is pslibrary's, regenerated with an added f projector that was set by agreement with VASP.", "Tm's empty 4f level may really lie below the conduction band, and narrow the gap.", "The gap in r²SCAN+rVV10 is typically 20 to 30% too narrow, by our tests."], "values": {"electron_mass_mₑ": 0.45, "electron_masses_by_direction_mₑ": {"along b": 0.25, "along c": 0.59, "along a": 1.0}, "electron_density_of_states_mass_mₑ": 0.52, "effective_density_of_conduction_states_at_300_K_per_cm3": 9.4e+18, "conduction_bottom_at": "Γ", "distance_to_the_next_conduction_band_eV": 0.28, "hole_mass_mₑ": 0.71, "hole_masses_by_direction_mₑ": {"along a": 0.33, "along c": 1.4, "along b": 2.0}, "hole_density_of_states_mass_mₑ": 1.1, "effective_density_of_valence_states_at_300_K_per_cm3": 2.8e+19, "valence_top_at": "Γ", "distance_to_the_next_valence_band_eV": 0.03}, "structure": {"cell": {"a": 12.638, "b": 4.119, "c": 14.912}, "sites": [["Ba", "4c", 0.2402, 0.25, 0.1654], ["Tm", "4c", 0.0628, 0.25, 0.3914], ["Tm", "4c", 0.0795, 0.25, 0.9007], ["Se", "4c", 0.0854, 0.25, 0.5763], ["Se", "4c", 0.2942, 0.25, 0.841], ["Se", "4c", 0.3755, 0.25, 0.525], ["Se", "4c", 0.4752, 0.25, 0.2833]], "relaxed_in": "r²SCAN+rVV10", "starting_structure": "a measured one from the Crystallography Open Database"}, "ground_state": {"method": "r²SCAN+rVV10", "program": "our DFT code", "energy_above_hull_meV_per_atom": 0, "magnetic_order_without_4f_moments": "none"}, "run_times": {"this_property": ["Our DFT code, r²SCAN+rVV10 single point with band energies, 6 runs (28 atoms, 12 k-points): from 20 s (bands at 24 k-points) to 3.3 min (bands at 320 k-points) on 16 vCPUs (AMD EPYC), summing to 11 min.", "Our DFT code, r²SCAN+rVV10 single point with band energies (28 atoms, 12 k-points, bands at 1 k-point): 20 s on 4 vCPUs (AMD EPYC).", "BoltzTraP2, band interpolation and Boltzmann transport (28 atoms, 8 bands, 534 irreducible k-points): 9 s on 4 vCPUs (AMD EPYC).", "Together these used 3.1 vCPU-hours."]}}